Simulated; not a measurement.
{"formula": "AuGaS2", "space_group": "R-3m", "property": "band gap under pressure", "method": {"name": "r²SCAN, from cells of slightly less and more volume with the shape and atoms relaxed, at 0 K", "program": "dft", "known_error": "In our tests of r²SCAN on nine mostly stiff crystals without moments, the gap's dE/d ln V was on average 1.0 eV from the measured one and its dE/dP 7 meV per GPa, though a soft crystal's error per GPa can be many times that."}, "notes": ["The slopes leave out spin–orbit coupling, which can change them."], "caution": "Some of these results are doubtful; see the notes after them.", "structure": {"cell": {"a": 3.605, "c": 21.499}, "sites": [["Au", "3a", 0, 0, 0], ["Ga", "3b", 0, 0, 0.5], ["S", "6c", 0, 0, 0.1065]], "relaxed_in": "r²SCAN", "starting_structure": "a calculated one from the Alexandria database"}, "values": {"gap_slope_with_pressure_meV_per_GPa": -20.3, "gap_slope_with_log_volume_eV": 1.47, "least_direct_gap_slope_with_log_volume_eV": null, "hydrostatic_bulk_modulus_GPa": 72.3}, "ground_state": {"method": "r²SCAN", "program": "dft", "energy_above_hull_meV_per_atom": 55, "band_gap_eV": 0.98, "band_gap_with_spin_orbit_eV": 0.94, "magnetic_order": "none"}, "notes_on_the_results": {"notes": ["With 2% less and more volume (steps of 0.02 in ln V), and the shape and atoms relaxed, the pressure changes by +1.51 and −1.38 GPa, which is a bulk modulus of 72.3 GPa. Each 1% of volume changes a by 0.46% and c by 0.08%.", "The r²SCAN gap changes by −32 meV when squeezed and by +27 meV when stretched, so dE/d ln V is 1.47 eV and dE/dP is −20.3 meV per GPa.", "The least direct gap changes by +11 meV when squeezed and by −70 meV when stretched. Those make no single slope. The squeezed side alone gives a dE/d ln V of −0.56 eV and the stretched side −3.52, and neither counts as a result.", "The remaining notes are on the crystal's structure and ground state.", "Another structure of this formula, one built by analogy with a form of AgGaS₂, in space group Cc, lies 21 meV per atom below the crystal.", "At its size, the gap in r²SCAN is typically 20 to 40% too narrow, by our tests, and can be under half the real one."]}, "run_times": {"this_property": ["r²SCAN relaxation in a fixed cell, 5 runs (4 atoms, 500 k-points): from 6 s (1 step) to 19 s (3 steps) on 4 vCPUs (Intel Xeon), summing to 50 s.", "r²SCAN single point with band energies, 3 runs (4 atoms, bands at 38 k-points): from 5 s (196 k-points) to 5 s (128 k-points) on 4 vCPUs (Intel Xeon), summing to 15 s.", "Together these used 4.3 vCPU-minutes."]}}